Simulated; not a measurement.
{"formula": "LaS2", "space_group": "P2_1/c", "property": "vacancy", "of": {"defect": "S vacancy", "site": ["S", "4e", 0.4973, 0.65, 0.3954], "charge": 0}, "method": {"name": "r²SCAN supercell, relaxed in a fixed cell", "program": "dft", "known_error": "In 25 pure metals the vacancy's energy was 0.3 eV from the measured one on average and up to 1.1 eV off, and five vacancies other than O's in compounds with a gap were 0.2 to 1.1 eV too low; no alloy or metallic compound was checked, and of magnetic compounds only two oxides, whose O vacancies were 0.3 and 0.9 eV too high."}, "notes": ["It is in a supercell of 72 atoms that repeats every 11.6 Å.", "In the compound the chemical potential of S is at most its element's, and wherever it is lower, the vacancy costs less by as much.", "Only the neutral defect was calculated, though in a crystal with a gap a charged one may cost less.", "An element's sites are numbered in the order in which the structure lists them."], "structure": {"cell": {"a": 8.215, "b": 4.15, "c": 8.227, "beta": 90.09}, "sites": [["La", "4e", 0.2232, 0.2081, 0.3695], ["S", "4e", 0.1347, 0.7351, 0.1261], ["S", "4e", 0.4973, 0.65, 0.3954]], "relaxed_in": "r²SCAN", "starting_structure": "a calculated one from the Materials Project"}, "values": {"formation_energy_with_its_atom_put_in_its_element_eV": 0.9, "the_same_with_no_atom_moved_eV": 1.37, "element_as": "orthorhombic S₈ (space group Fddd)", "change_of_net_moment_muB": 0.0}, "ground_state": {"method": "r²SCAN", "program": "dft", "energy_above_hull_meV_per_atom": 0, "magnetic_order": "none"}, "notes_on_the_results": {"notes": ["Of the sites that DFT relaxed, the cheapest is S2.", "Relaxing moves the nearest atom, S, by 0.14 Å inwards.", "The crystal's gap in r²SCAN is 0.94 eV, and the vacancy leaves no level deep in it, and no free electrons or holes.", "A learned potential (PET-OMat) gave DFT its first guess, and found no other low minimum by pushing the atoms around this vacancy. A further site was relaxed only with that potential, which puts S1 higher, though it can misrank them.", "The remaining notes are on the crystal's structure and ground state.", "At its size, the gap in r²SCAN is typically 20 to 40% too narrow, by our tests, and can be under half the real one."]}, "run_times": {"this_property": ["The learned potential PET-OMat, relaxations of a supercell with a vacancy (71 atoms, 2 defect positions): 33 s on 16 vCPUs (Intel Xeon).", "r²SCAN relaxation in a fixed cell, 2 runs (8 k-points): 36 s (72 atoms, 5 steps) and 53 s (71 atoms, 4 steps) on 16 vCPUs (AMD EPYC).", "r²SCAN single point, 5 runs: from 8 s (12 atoms, 216 k-points) to 2.2 min (71 atoms, 36 k-points) on 16 vCPUs (AMD EPYC), summing to 5.6 min.", "r²SCAN single point (12 atoms, 48 k-points): 9 s on 4 vCPUs (AMD EPYC).", "Together these used 2.0 vCPU-hours.", "Its runs, timed or not, include those on the perfect crystal, but not any shared ones behind its element's energy."]}}